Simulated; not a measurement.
{"formula": "NbB", "space_group": "Cmcm", "property": "sound speeds, the Debye temperature, and rough estimates of the thermal conductivity", "method": {"name": "Christoffel's equation for sound, starting from the crystal as relaxed in AM05", "program": "VASP 6.6.1", "run_in": "AM05", "by_quantity": ["Debye temperature, longitudinal speed of sound, transverse speed of sound: AM05, from the elastic constants"], "in_general": "The elastic constants, from strained cells in the ground state's own method, give the speeds and the Debye temperature. Cahill's model gives the conductivity of a glass, and Slack's formula a rough one for the crystal, with no scattering calculated and the anharmonicity guessed from Poisson's ratio. In our test on 51 measured crystals, with r²SCAN's elastic constants, Slack's was typically off by a factor of 2.6, either way. The ground state's own program gives the stresses. Our own scripts fit the elastic constants to them, and apply the published formulas."}, "values": {"longitudinal_sound_speed_of_a_polycrystal_in_km/s": 8.6, "shear_sound_speed_of_a_polycrystal_in_km/s": 5.3, "Debye_mean_of_the_sound_speeds_in_km/s": 5.84, "highest_sound_speed_in_any_direction_in_km/s": 8.99, "lowest_sound_speed_in_any_direction_in_km/s": 4.83, "acoustic_impedance_of_a_polycrystal_in_MRayl": 66.2, "Debye_temperature_from_the_elastic_constants_in_K": 777, "least_lattice_thermal_conductivity_at_300_K_by_Cahill's_model_in_W/(m_K)": 1.52, "lattice_thermal_conductivity_at_300_K_by_Slack's_formula_in_W/(m_K)": null}, "structure": {"cell": {"a": 3.272, "b": 8.678, "c": 3.149}, "sites": [["Nb", "4c", 0, 0.1454, 0.25], ["B", "4c", 0, 0.4412, 0.25]], "relaxed_in": "AM05", "starting_structure": "a measured one from the Crystallography Open Database"}, "notes_on_the_results": {"notes": ["Sound, from the elastic constants by VASP's AM05: in a polycrystal 8.60 km/s lengthwise and 5.30 in shear, from a bulk modulus of 281 GPa, a shear modulus of 216 GPa and a density of 7.70 g/cm³. Its acoustic impedance is 66.2 MRayl.", "The three waves' speeds in km/s are 8.14, 5.85 and 5.42 along a; 8.54, 5.42 and 5.16 along b; 8.56, 5.85 and 5.16 along c. Over all directions they range from 4.83 to 8.99.", "Debye temperature: 777 K, from a mean speed of 5.84 km/s, which is over the single crystal's directions and weights the slowest waves most.", "Cahill's model gives 1.52 W/(m K) at 300 K for the conductivity that its lattice would have as a glass, which is roughly the least that it could have.", "In AM05 it is a metal, whose electrons carry and scatter heat, so Slack's estimate is left out."]}, "run_times": {"this_calculation": ["The learned potential PET-OMat, finite-difference Hessian to precondition DFT's relaxation, 6 runs (4 atoms): 6 s each on 4 vCPUs (AMD EPYC), summing to 36 s.", "VASP, AM05 relaxation in a fixed cell for the elastic constants, 6 runs (4 atoms, 23×23×23 k-mesh): from 20 min (2 steps) to 30 min (3 steps) on 16 vCPUs (Intel Xeon), summing to 2.5 h.", "Together these used 41 vCPU-hours."]}}